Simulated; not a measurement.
{"formula": "BiZn2VO6", "space_group": "P-1", "property": "point defect", "of": {"defect": "Mo on V's site"}, "method": {"name": "HSE06 supercell at one k-point, with the atoms held where r²SCAN left them after a search in PBEsol, and corrected for its size, with a higher spin's energy counted from its closed shell's by a second code", "program": "VASP 6.6.1, with our DFT code for the band gap and the permittivities, our DFT code for the energy of a higher spin against its closed shell, and pydefect 0.10.1 for the correction", "known_error": "Twenty donors' levels were 0.13 eV from measured ones on average, but the eight deeper than 0.1 eV were 0.3 off and the worst 1.2. None of those checks against measurement had a state whose energy was counted from its closed shell's by a second code, as one is here."}, "notes": ["Charges from +1 to −1 were calculated, in a supercell of 80 atoms whose images lie 10.5 Å apart. There, at one mean-value k-point, away from Γ, VASP relaxed eleven defect structures with PBEsol, and then, with r²SCAN, the best at each charge that the defect held. A relaxation stops, often at its first step in the second functional, once it is predicted to gain under 4 meV more in the first or 8 meV in the second, and that gain is counted. One that runs out of steps may have up to 50 meV left. The size correction (after Kumagai and Oba) uses a static permittivity of 12.7 to 18.4 by axis.", "Where Mo has a partly filled d or f shell, its levels are less sure, since its structures and spins come from semilocal functionals, and a hybrid too can misplace such a shell."], "caution": "Some of these results are doubtful; see the notes after them.", "values": {"host_band_gap_eV": 4.05, "stable_charges": [1, 0, -1], "transition_levels": [{"charges": "+1/0", "above_valence_band_eV": 3.35, "below_conduction_band_eV": 0.7}, {"charges": "0/-1", "above_valence_band_eV": 3.37, "below_conduction_band_eV": 0.68}]}, "structure": {"cell": {"a": 5.725, "b": 6.863, "c": 6.897, "alpha": 80.32, "beta": 79.11, "gamma": 80.56}, "sites": [["Bi", "2i", 0.2157, 0.2963, 0.2147], ["Zn", "2i", 0.2762, 0.9082, 0.5885], ["Zn", "2i", 0.2792, 0.3876, 0.6719], ["V", "2i", 0.2284, 0.8052, 0.1148], ["O", "2i", 0.009, 0.3131, 0.8941], ["O", "2i", 0.135, 0.6605, 0.6209], ["O", "2i", 0.1393, 0.9848, 0.279], ["O", "2i", 0.3373, 0.9058, 0.8823], ["O", "2i", 0.3581, 0.1904, 0.494], ["O", "2i", 0.4448, 0.6222, 0.1944]], "relaxed_in": "r²SCAN", "starting_structure": "a calculated one from the Materials Project"}, "ground_state": {"method": "r²SCAN", "program": "our DFT code", "energy_above_hull_meV_per_atom": 3, "magnetic_order": "none"}, "notes_on_the_results": {"notes": ["VASP then ran HSE06 on three of the defect's structures and on the perfect cell, with the atoms held. Those are the states that were stable in r²SCAN or might become so, with any other spin that lay lowest in PBEsol but that neither of the two could hold, and the hybrid hasn't tested any other charge. The valence-band top is the perfect cell's highest level, moved by r²SCAN's step from its k-point to the true top, and the gap of 4.0 eV is HSE06's by our DFT code. These values leave out spin–orbit coupling, which narrows the ground state's gap by 0.03 eV.", "As the Fermi level rises through the gap, the defect's charge goes from +1 to 0, then −1. (+1/0) lies 3.35 eV above the valence-band top and 0.70 eV below the conduction-band bottom. (0/−1) lies 3.37 eV above the valence-band top and 0.68 eV below the conduction-band bottom.", "At a charge of +1, it has 4 O at 1.74 to 1.79 Å, where V had 4 O at 1.68 to 1.76 Å. At a charge of 0, with one unpaired electron and 80% of the atoms' spin on one Mo, it has 4 O at 1.79 to 1.86 Å, where V had 4 O at 1.68 to 1.76 Å. At a charge of −1, with two unpaired electrons and 80% of the atoms' spin on one V and one Mo, it has 4 O at 1.79 to 1.85 Å, where V had 4 O at 1.68 to 1.76 Å.", "Where a closed shell's last filled and first empty orbitals lay close in energy and were at least partly localised, our DFT code relaxed it in r²SCAN both without spin and as a triplet. For the charge of −1, where they lay 0.59 eV apart, the triplet was then relaxed in VASP too, and there it lies 0.35 eV lower than the closed shell, and so takes its place. Our DFT code then ran HSE06 on both spins, each held at its own structure in r²SCAN. The higher spin's energy is VASP's for the closed shell plus our DFT code's difference, and its atoms' spins are our DFT code's, by Hirshfeld's partition. In HSE06 the triplet at −1 is 0.86 eV lower than the closed shell, and takes its place. No state with opposed spins and no net moment was sought.", "At a charge of −1, HSE06 leaves a force of 0.7 eV/Å, net of any in the perfect cell, on an atom, so that state might gain up to some tenths of an eV by relaxing. With self-interaction taken out, the study in r²SCAN traps an electron 0.93 eV from the conduction-band bottom, at a charge of 0. Methods can differ by half an eV or more on such a carrier, even on one structure.", "Each charge's spin was chosen at a k-point that splits degenerate levels, and in PBEsol unless another came close there or a triplet was run as above, so a higher one may be the true one. Only the nearest neighbours are listed, so longer bonds may be left out.", "The charge 0 is stable by only 0.01 eV, which is within this method's error, so it may not be stable at all. In the study in r²SCAN, the last electron at a charge of −1 is bound hardly more deeply, if at all, than one that traps itself in the perfect crystal, which gains 0.60 eV with its self-interaction avoided. So it may belong or pass to the host, and that charge may not be stable. In such a compound of Bi and V, HSE06's gap may be too wide as well as too narrow, and the levels' depths err with it.", "The remaining notes are on the crystal's structure and ground state.", "Without spin–orbit coupling, a wide gap in r²SCAN of an oxide of Bi is typically within about 10% of the measured edge of absorption."]}, "run_times": {"this_property": ["Our DFT code, r²SCAN single point (20 atoms, 36 k-points): 10 s on 4 vCPUs (Intel Xeon Platinum 8488C).", "Our DFT code, HSE06 single point with band energies (20 atoms, 30 k-points, bands at 5 k-points): 3.4 min on 16 vCPUs (Intel Xeon).", "Our DFT code, r²SCAN single point with band energies (20 atoms, 80 k-points, bands at 4 k-points): 7 s on 16 vCPUs (Intel Xeon).", "Our DFT code, r²SCAN DFPT Γ-point phonons, permittivity and Born charges with their ground state (20 atoms, 36 k-points, further k-points of its own for the field's response): 37 s on 16 vCPUs (AMD EPYC).", "pydefect, finite-size charge corrections, 22 runs: 2 to 4 s each on 4 vCPUs, summing to 54 s.", "Our DFT code, r²SCAN relaxation of a supercell's atoms, to compare its spins, 2 runs (80 atoms, 1 k-point): 2.4 min (3 steps) and 11 min (spin-polarised, 8 steps) on 4 vCPUs (Intel Xeon).", "Our DFT code, HSE06 single point of a supercell, to compare its spins, 2 runs (80 atoms, 1 k-point): 1.8 min and 8.2 min (spin-polarised) on 4 vCPUs (Intel Xeon).", "Its runs, timed or not, include those on the perfect crystal, and the semilocal search for the defect's structures."]}}